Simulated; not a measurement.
{"formula": "BiMnS2Cl", "space_group": "Pnma", "property": "magnetic ordering temperature, exchange couplings and magnons", "method": {"name": "r²SCAN linear response, with a classical Monte Carlo", "program": "The DFT code and UppASD 6.0.2"}, "notes": ["These values belong to the calculated collinear order, which may well not be the real one, and another order would have others.", "The spins are turned slightly, with all the electrons free to relax, and the energy is mapped on E = −Σ J e·e over pairs of unit vectors, so a positive J favours parallel spins.", "The model leaves out anisotropy, which can hold a collinear order against a small gain.", "The Curie–Weiss temperature is much rougher than an ordering temperature, and can have the wrong sign where couplings compete.", "A coupling's neighbours are the number of such pairs that an atom of its first site has, on average.", "With the same couplings, quantum spins S would have mean-field and Curie–Weiss temperatures (S + 1)/S times as large as these classical ones.", "The values leave out spin–orbit coupling.", "The remaining notes are on the crystal's structure and ground state.", "Without spin–orbit coupling, the gap in r²SCAN of a compound of Pb, Bi or Po can be far wider than the real one, as it is in PbTe and Bi₂Te₃.", "With spin–orbit coupling a gap in r²SCAN is usually too narrow, so it needn't be nearer the real one than the gap without.", "r²SCAN can choose the wrong magnetic order, or give one to a crystal that really has none."], "caution": "Some of these results are doubtful; see the notes after them.", "structure": {"cell": {"a": 9.417, "b": 3.889, "c": 12.356}, "sites": [["Bi", "4c", 0.1997, 0.25, 0.0316], ["Mn", "4c", 0.4988, 0.25, 0.7589], ["S", "4c", 0.252, 0.25, 0.6782], ["S", "4c", 0.447, 0.25, 0.3835], ["Cl", "4c", 0.0612, 0.25, 0.3858]], "relaxed_in": "r²SCAN", "starting_structure": "a measured one from the Crystallography Open Database"}, "values": {"neel_temperature_K": null, "mean_field_temperature_K": null, "curie_weiss_temperature_K": -111, "model_keeps_the_order": false, "magnon_bandwidth_meV": null, "mean_spins_with_what_they_induce_μB": {"Mn": 4.96}, "chief_couplings": [{"pair": "Mn–Mn", "distance_Å": 3.89, "neighbours": 2, "spins": "opposed", "J_meV": -2.22}, {"pair": "Mn–Mn", "distance_Å": 4.71, "neighbours": 2, "spins": "opposed", "J_meV": -7.95}, {"pair": "Mn–Mn", "distance_Å": 6.69, "neighbours": 2, "spins": "half opposed", "J_meV": 0.26}, {"pair": "Mn–Mn", "distance_Å": 7.99, "neighbours": 4, "spins": "half opposed", "J_meV": -0.12}, {"pair": "Mn–Mn", "distance_Å": 8.66, "neighbours": 2, "spins": "half opposed", "J_meV": -2.39}, {"pair": "Mn–Mn", "distance_Å": 9.73, "neighbours": 4, "spins": "half opposed", "J_meV": -0.88}]}, "measured": ["The measured Néel temperature is 32 K, the upper of two magnetic transitions, by heat capacity (Doussier et al., Journal of Solid State Chemistry, 2005)."], "ground_state": {"method": "r²SCAN", "program": "dft", "energy_above_hull_meV_per_atom": 0, "magnetic_order": "antiferromagnetic"}, "notes_on_the_results": {"notes": ["In this calculation it is an insulator.", "All of one atom's couplings add up to: Mn +20.2 meV. In such a sum each counts as positive where it favours this order. The model fades them out between 7 and 14 Å, and each sum is of the faded ones, though the chief couplings are given whole. In the model, parallel spins lie 24 meV per spin above this order, with the structure held.", "Cooled in UppASD, the model ends in a spiral or canted state, 0.50 meV per spin below this order. That gain is 4.8% of the cooled state's energy. In that state the Mn–Mn pairs at 8.66 Å that are parallel in this order have a mean cosine of −0.81, and the Mn–Mn pairs at 9.73 Å that are opposed in this order have a mean cosine of +0.81.", "In a classical Monte Carlo (UppASD) the cooled state orders at 39 K, against 82 K in mean field. Since that state isn't the collinear order that was calculated, neither of its temperatures is given as a value. Couplings from small turns may not hold so far from the calculated order, so they suggest only that turning some spins would lower it.", "The response is on a k-mesh of 24 points, with a smearing of 0.05 eV.", "For Cr, Mn, Fe and Ni, r²SCAN's couplings are usually too strong (judging by Alaei et al., arXiv:2504.15764). Classical spins order too low, which partly hides that in the temperature.", "The remaining notes are on the crystal's structure and ground state.", "The ground state's band edges weren't searched for again with spin–orbit coupling, so its gap with that may be too wide."]}, "run_times": {"this_property": ["r²SCAN single point (40 atoms, 24 k-points, spin-polarised, light settings): 14 s on 16 vCPUs (AMD EPYC).", "r²SCAN single point with exchange couplings (40 atoms, 24 k-points, spin-polarised): 17 min on 16 vCPUs (Intel Xeon).", "UppASD, classical Heisenberg Monte Carlo temperature scan with the model's ground state (8 spins and 400 couplings per cell, supercells of some thousands of spins): 3.4 min on 2 vCPUs (Intel Xeon).", "Together these used 4.8 vCPU-hours."]}}